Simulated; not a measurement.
{"formula": "CuAl2", "space_group": "I4/mmm", "property": "Bader charges", "method": {"name": "r²SCAN, with Bader's analysis of the density", "program": "our DFT code", "known_error": "In our tests on over 100 crystals, our DFT code's and VASP's mean charges of an element differed by 0.01 e in the median, and by about 0.3 e at most, in perchlorates, where our DFT code's match a calculation with all the electrons."}, "notes": ["A Bader charge is not an oxidation state: in a salt it's usually smaller, and in an alloy it also counts how the atoms share the space.", "Our own script averages the atoms' charges, and gives any maximum of the density on a bond between two like atoms of a non-metal or metalloid to those atoms.", "Electrons between the atoms, as in an electride, count as an atom's unless the density has a maximum there."], "structure": {"cell": {"a": 2.756, "c": 11.219}, "sites": [["Cu", "2a", 0, 0, 0], ["Al", "4e", 0, 0, 0.3455]], "relaxed_in": "r²SCAN", "starting_structure": "a calculated one from the Alexandria database"}, "values": {"mean_charges_e": {"Cu": -1.12, "Al": 0.56}, "mean_basin_volumes_Å3": {"Cu": 16.8, "Al": 12.9}}, "ground_state": {"method": "r²SCAN", "program": "our DFT code", "energy_above_hull_meV_per_atom": 123, "magnetic_order": "none"}, "notes_on_the_results": {"notes": ["The remaining notes are on the crystal's structure and ground state.", "The crystal lies 123 meV per atom above another structure of this formula, one from the Materials Project in space group Fm-3m."]}, "run_times": {"this_property": ["Our DFT code, r²SCAN single point with Bader charges (3 atoms, 4,608 k-points): 10 s on 4 vCPUs (Intel Xeon)."]}}